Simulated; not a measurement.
{"formula": "CaBeSi2O6", "space_group": "C2/c", "property": "spin–orbit splittings at the band edges", "method": {"name": "r²SCAN with spin–orbit coupling", "program": "dft", "known_error": "In our tests on 11 semiconductors with no atom heavier than tellurium, r²SCAN's split-off energies were typically 5% under the measured ones (in Carrier and Wei, arXiv:cond-mat/0403409), while its gaps are usually too narrow, and its spin splittings have had only one test against measurement (Sakano et al., arXiv:1205.3005)."}, "notes": ["The bands, and so the gap, were made self-consistent with spin–orbit coupling, with no atom moved.", "The crystal has an inversion, which with time reversal keeps every level twofold, so no band's spins are split.", "Coordinates of k are in the reciprocal axes of the conventional cell.", "The remaining notes are on the crystal's structure and ground state.", "The gap in r²SCAN is typically 20 to 30% too narrow, by our tests."], "structure": {"cell": {"a": 9.79, "b": 9.598, "c": 5.443, "beta": 115.25}, "sites": [["Ca", "4e", 0, 0.1231, 0.25], ["Be", "4e", 0, 0.7958, 0.25], ["Si", "8f", 0.1948, 0.4169, 0.152], ["O", "8f", 0.0948, 0.2792, 0.0381], ["O", "8f", 0.1216, 0.0985, 0.7072], ["O", "8f", 0.1584, 0.4726, 0.4036]], "relaxed_in": "r²SCAN", "starting_structure": "a calculated one from the Alexandria database"}, "values": {"r²SCAN_gap_without_the_coupling_eV": 5.65, "r²SCAN_gap_with_the_coupling_eV": 5.65, "valence_top_at": "zone-boundary point k = (0, 1, 0)", "conduction_bottom_at": "Γ", "valence_spin_splitting_meV": 0, "valence_spin_splitting_coefficient_α_eV_Å": 0, "conduction_spin_splitting_meV": 0, "conduction_spin_splitting_coefficient_α_eV_Å": 0}, "ground_state": {"method": "r²SCAN", "program": "dft", "energy_above_hull_meV_per_atom": 36, "magnetic_order": "none"}, "notes_on_the_results": {"notes": ["Without the coupling, neither edge is a threefold level that lies clear of the other bands, so no split-off energy is given."]}, "run_times": {"this_property": ["r²SCAN+SOC single point with band energies (20 atoms, 40 k-points, with a search for the band edges over many further k-points): 20 s on 16 vCPUs (Intel Xeon)."]}}